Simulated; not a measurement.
{"formula": "C8H14ClGaN6S2", "space_group": "P-1", "property": "band gap", "method": {"name": "HSE06, without phonons or spin–orbit coupling, but for the values that name the coupling", "program": "dft", "known_error": ""}, "notes": ["HSE06's band edges were sought on its k-mesh, at points where the ground state's bands lie at or near their edges, and where its own levels pointed to a narrower gap. So a place that symmetry doesn't fix is usually taken from those bands, and is only rough.", "Coordinates of k are in the reciprocal axes of the conventional cell."], "values": {"band_gap_eV": 2.27, "gap_type": "indirect", "valence_top_at": "near k = (0.5, 0.23, −0.17)", "conduction_bottom_at": "zone-boundary point k = (0, 0.5, 0)", "least_direct_gap_eV": 2.32, "least_direct_gap_at": "zone-boundary point k = (0, 0.5, 0)", "band_gap_with_spin_orbit_eV": 2.27}, "structure": {"cell": {"a": 7.432, "b": 8.3, "c": 12.78, "alpha": 71.93, "beta": 87.4, "gamma": 63.33}, "sites": [["Ga", "2i", 0.0586, 0.1718, 0.1995], ["C", "2i", 0.0292, 0.8267, 0.2345], ["C", "2i", 0.0585, 0.3017, 0.7665], ["C", "2i", 0.2068, 0.7694, 0.3089], ["C", "2i", 0.2396, 0.7585, 0.9803], ["C", "2i", 0.237, 0.1644, 0.5373], ["C", "2i", 0.3285, 0.5693, 0.3809], ["C", "2i", 0.4687, 0.0165, 0.3213], ["C", "2i", 0.4913, 0.7768, 0.0878], ["N", "2i", 0.0433, 1.0002, 0.8347], ["N", "2i", 0.1962, 0.9326, 0.913], ["N", "2i", 0.2557, 0.9044, 0.3017], ["N", "2i", 0.3672, 0.9997, 0.6288], ["N", "2i", 0.3829, 0.6809, 0.0655], ["N", "2i", 0.4246, 0.8716, 0.357], ["H", "2i", 0.0151, 0.561, 0.2983], ["H", "2i", 0.0483, 0.325, 0.8468], ["H", "2i", 0.123, 0.1344, 0.509], ["H", "2i", 0.1629, 0.2917, 0.5626], ["H", "2i", 0.2199, 0.2324, 0.7572], ["H", "2i", 0.2653, 0.5416, 0.4598], ["H", "2i", 0.3238, 0.1934, 0.4693], ["H", "2i", 0.3288, 0.8921, 0.6574], ["H", "2i", 0.3307, 0.4693, 0.3414], ["H", "2i", 0.3847, 0.9179, 0.0907], ["H", "2i", 0.4176, 0.3101, 0.8326], ["H", "2i", 0.4258, 0.5439, 0.1117], ["H", "2i", 0.41, 0.2062, 0.9762], ["H", "2i", 0.4825, 0.543, 0.399], ["S", "2i", 0.1228, 0.6208, 0.97], ["S", "2i", 0.3332, 0.229, 0.2114], ["Cl", "2i", 0.1532, 0.7201, 0.6782]], "relaxed_in": "r²SCAN+rVV10", "starting_structure": "a measured one from the Crystallography Open Database"}, "ground_state": {"method": "r²SCAN+rVV10", "program": "dft", "energy_above_hull_meV_per_atom": 221, "band_gap_eV": 1.61, "magnetic_order": "none"}, "notes_on_the_results": {"notes": ["Spin–orbit coupling doesn't change the gap in r²SCAN on this structure, and so is taken not to change HSE06's.", "The remaining notes are on the crystal's structure and ground state.", "Its volume ends 5% smaller than in the measured structure from which it began. The calculation leaves out thermal and zero-point expansion."]}, "run_times": {"this_property": ["HSE06 single point with band energies (64 atoms, 18 k-points, bands at 8 k-points): 1.8 min on 32 vCPUs (Intel Xeon).", "r²SCAN single point, 2 runs (64 atoms): 10 s (18 k-points) and 33 s (75 k-points) on 16 vCPUs (Intel Xeon).", "r²SCAN single point with band energies, 2 runs (64 atoms, 18 k-points): 30 s (bands at 38 k-points) and 63 s (bands at 95 k-points) on 16 vCPUs (Intel Xeon).", "r²SCAN+SOC single point with band energies (64 atoms, 18 k-points, with a search for the band edges over many further k-points): 51 s on 16 vCPUs (Intel Xeon).", "Together these used 1.8 vCPU-hours.", "Of these, the runs added for a study of the band edges with spin–orbit coupling (methods run: r²SCAN, r²SCAN+SOC) used 50 vCPU-minutes.", "A calculation may also rest on runs that weren't added for it."]}}